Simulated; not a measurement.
{"material": "P-6m2 NbN(10-11) on Cmcm HfTe₅(010)", "family": "joints between two conductors", "design": {"substrate": "HfTe5", "film": "NbN P-6m2", "fit": 1}, "method": "One abrupt interface between two stoichiometric slabs in vacuum, at 0 K, with the film strained to the substrate. Indices are on the axes of each space group's standard setting. Each crystal was relaxed beforehand in r²SCAN+rVV10 in VASP. The learned potential PET-MAD ranked its faces and endings, and with D3 chose the arrangement, and but for magnetic metals and some other magnets set the film's thinning and inner displacements and each slab's far face, which DFT holds as they are. r²SCAN+rVV10 in our DFT code (PAW, 480 eV, dipole correction) relaxed up to 6 Å on each side of the interface, and the same atoms of each slab alone, for up to three pairs of endings. The values are those of the pair with the highest work of separation less the cost of its two cuts, which is the potential's less what the bare slabs gain in DFT.", "check_against_measurements": {"summary": "The works were compared with published values for 30 pairs. The 6 pairs of solid elements, whose values rest on estimated surface energies, were 0.27 J/m² off (root mean square), but the 24 of a metal on a carbide, nitride or boride, mostly measured as liquid drops and then raised by 28% (the median by which the solid metals' calculated surface energies exceed their liquids' measured surface tensions), were 1.3 J/m² too high on average, and their differences hardly beat predicting none (1.15 against 1.26 J/m²). The work functions of 41 faces, nearly all of elements, were 0.31 eV off, and 0.11 eV too low on average. Works between other compounds, and the distance, are unchecked. About a fifth of the library was added after this comparison: most of its magnets, ordered alloys and semimetals, every crystal of over 24 atoms, and those with Pr, Nd or a noble gas.", "properties": {"work of separation": {"bar": "missed, with an error in a change of 1.18 J/m², against a bar of 0.45 and 1.44 for predicting no change", "least_change_taken_as_resolved": "1.45 J/m²"}, "contact potential": {"bar": "missed, with an error in a change of 0.41 eV, against a bar of 0.30 and 0.82 for predicting no change", "least_change_taken_as_resolved": "0.45 eV"}}}, "warnings": ["Nothing tests how far the two crystals would react in time, or whether this interface could be grown. Other faces, endings or oxygen contents can give very different values."], "caution": "Some of these results are doubtful; see the notes after them.", "substrate": {"formula": "HfTe5", "space_group": "Cmcm", "lattice_lengths_A": [3.994, 14.745, 13.71], "face": "(010)", "cells_in_the_ending": 1, "outer_planes_before_relaxing": "Te₂, HfTe at 1.5 Å, Te₂ at 2.1 Å", "on_the_relaxed_bare_face": "each element's outermost atom lies at a depth of 0.0 Å for Te and 1.7 Å for Hf", "bare_work_function_eV": 4.52}, "film": {"formula": "NbN", "space_group": "P-6m2", "lattice_lengths_A": [2.948, 2.948, 2.873], "face": "(10-11)", "cells_in_the_ending": 1, "outer_planes_before_relaxing": "Nb, N at 0.3 Å, Nb at 1.9 Å, N at 2.2 Å", "on_the_relaxed_bare_face": "each element's outermost atom lies at a depth of 0.0 Å for Nb and 0.3 Å for N", "note": "The lattice lengths are the unstrained crystal's, and the bare levels the strained film's.", "bare_work_function_eV": 3.37}, "fit": "9 cells of NbN(10-11) on 2 of HfTe₅(010), with [10-1-2] along [100], in 109.5 Å² and 174 atoms; the film is strained by +3.9% and +3.4% in the plane and −1.8% along its normal", "values": {"work_of_separation_J_per_m2": 1.61, "shortest_distance_across_A": 2.7, "contact_potential_eV": -1.15}, "standard_errors": {"contact_potential_eV": 0.06}, "definitions": {"work_of_separation_J_per_m2": "The energy to part the interface into two relaxed slabs, with the film still strained.", "shortest_distance_across_A": "The shortest distance between an atom of the substrate and one of the film.", "contact_potential_eV": "The film's work function less the substrate's, on the bare faces that join.", "standard_errors": "Rough allowances for tied endings, a field in a slab, charge in r²SCAN's bands or a semimetal's gap on the k-mesh. They aren't statistical, and leave out the method's own error."}, "search": ["the learned potential PET-MAD, with D3's dispersion, relaxed 32 placings, and has a work of separation of 1.70 J/m² for this one", "HfTe₅ ends, before relaxing and in one cell of its face, in Te₂, HfTe at 1.5 Å, Te₂ at 2.1 Å", "NbN ends, before relaxing and in one cell of its face, in Nb, N at 0.3 Å, Nb at 1.9 Å, N at 2.2 Å"], "other_endings": [], "bonding": "shortest distance across 2.70 Å (Nb–Te, the film's atom first); contacts within 1.17 times their covalent radii and 0.7 Å of both atoms' shortest: Nb–Te 10.0 per nm² at 2.70–2.97 Å", "structure": {"cell_A": [[-7.989, 0.0, 0.0], [-3.994, -13.71, 0.0], [0.0, 0.0, 40.32]], "symbols": "Te Te Te Hf Te Te Te Te Hf Te Te Te Te Te Te Hf Te Te Te Te Hf Te Te Te Te Te Te Hf Te Te Te Te Hf Te Te Te Te Te Te Hf Te Te Te Te Hf Te Te Te N Nb N Nb N Nb N Nb N Nb N Nb N Nb N Nb N Nb N Nb N Nb N Nb N Nb N Nb N Nb N Nb N Nb N Nb N Nb N Nb N Nb N Nb N Nb N Nb N Nb N Nb N Nb N Nb N Nb N Nb N Nb N Nb N Nb N Nb N Nb N Nb N Nb N Nb N Nb N Nb N Nb N Nb N Nb N Nb N Nb N Nb N Nb N Nb N Nb N Nb N Nb N Nb N Nb N Nb N Nb N Nb N Nb N Nb N Nb N Nb N Nb N Nb N Nb", "substrate_atoms": 48, "positions_from_the_learned_potential_A": [[-5.99, -11.67, 7.42], [-6.0, -8.91, 7.41], [-4.0, -3.42, 8.75], [-4.0, -10.28, 9.1], [-6.0, -5.98, 9.45], [-6.0, -0.87, 9.45], [-4.0, -7.74, 10.64], [-4.0, -12.82, 10.64], [-5.99, -3.43, 10.95], [-6.0, -10.27, 11.29], [-7.99, -2.05, 12.64], [-7.99, -4.81, 12.64], [-3.99, -11.66, 14.74], [-3.99, -8.9, 14.74], [-6.47, -3.94, 15.62], [-5.96, -10.34, 16.44], [-9.0, -6.07, 15.81], [-0.73, -1.16, 16.0], [-6.12, -7.88, 17.92], [-5.19, -12.74, 18.1], [-8.73, -3.71, 17.38], [-7.83, -10.42, 18.72], [-7.42, -1.98, 19.27], [-7.16, -5.25, 19.3], [-9.99, -11.67, 7.42], [-9.99, -8.91, 7.41], [-7.99, -3.42, 8.75], [-7.99, -10.28, 9.1], [-2.0, -5.98, 9.45], [-2.01, -0.87, 9.45], [-8.0, -7.74, 10.64], [-7.99, -12.82, 10.64], [-2.0, -3.43, 10.95], [-9.99, -10.27, 11.29], [-3.99, -2.05, 12.64], [-3.99, -4.81, 12.64], [-7.99, -11.66, 14.74], [-7.99, -8.9, 14.74], [-3.04, -2.93, 15.94], [-9.97, -10.15, 16.48], [-4.59, -5.93, 16.61], [-5.72, -0.77, 16.16], [-10.02, -7.54, 17.88], [-10.27, -12.53, 18.12], [-5.12, -3.1, 17.95], [-3.77, -9.91, 19.01], [-3.66, -0.76, 19.17], [-2.96, -4.16, 19.38], [-2.96, -6.82, 32.91], [-9.53, -8.35, 32.64], [-8.9, -6.83, 31.12], [-3.19, -6.82, 30.81], [-2.67, -8.35, 29.23], [-8.97, -6.82, 28.92], [-8.45, -8.34, 27.37], [-2.75, -8.34, 27.05], [-2.24, -6.82, 25.5], [-8.52, -8.35, 25.18], [-4.01, -8.36, 23.59], [-2.3, -6.85, 23.28], [-9.77, -8.33, 21.78], [-8.04, -9.83, 21.44], [-6.95, -5.3, 32.91], [-5.53, -6.83, 32.64], [-4.9, -5.3, 31.12], [-7.18, -5.3, 30.81], [-6.67, -6.82, 29.23], [-4.98, -5.3, 28.92], [-4.45, -6.82, 27.37], [-6.75, -6.82, 27.05], [-6.23, -5.3, 25.5], [-4.53, -6.83, 25.18], [-8.0, -6.82, 23.61], [-6.3, -5.29, 23.28], [-5.76, -6.84, 21.83], [-4.1, -8.3, 21.42], [-2.96, -3.78, 32.91], [-9.53, -5.3, 32.64], [-8.9, -3.78, 31.12], [-3.19, -3.78, 30.81], [-2.67, -5.3, 29.23], [-8.97, -3.78, 28.92], [-8.45, -5.3, 27.37], [-2.75, -5.3, 27.05], [-2.23, -3.77, 25.5], [-8.51, -5.3, 25.18], [-4.0, -5.3, 23.64], [-2.28, -3.79, 23.29], [-1.76, -5.35, 21.87], [-8.09, -6.85, 21.45], [-6.95, -2.26, 32.91], [-5.53, -3.78, 32.64], [-4.9, -2.26, 31.12], [-7.18, -2.25, 30.81], [-6.67, -3.78, 29.23], [-4.98, -2.25, 28.92], [-4.45, -3.77, 27.37], [-6.75, -3.77, 27.05], [-6.23, -2.25, 25.49], [-4.52, -3.77, 25.18], [-8.0, -3.77, 23.63], [-6.28, -2.24, 23.27], [-5.78, -3.76, 21.85], [-4.08, -5.39, 21.5], [-2.96, -0.73, 32.91], [-1.54, -2.26, 32.64], [-0.91, -0.73, 31.12], [-3.19, -0.73, 30.81], [-2.67, -2.25, 29.23], [-0.98, -0.73, 28.92], [-8.45, -2.25, 27.37], [-2.75, -2.25, 27.05], [-2.24, -0.72, 25.5], [-8.51, -2.25, 25.18], [-4.01, -2.25, 23.62], [-2.32, -0.72, 23.27], [-1.8, -2.25, 21.86], [-8.06, -3.72, 21.44], [-10.95, -12.92, 32.91], [-5.53, -0.73, 32.64], [-8.9, -12.92, 31.12], [-11.18, -12.92, 30.81], [-6.67, -0.73, 29.23], [-8.97, -12.92, 28.92], [-4.45, -0.73, 27.37], [-6.75, -0.73, 27.05], [-10.23, -12.91, 25.5], [-4.53, -0.73, 25.18], [-8.02, -0.72, 23.64], [-10.3, -12.89, 23.28], [-5.82, -0.67, 21.83], [-4.01, -2.32, 21.42], [-6.95, -11.4, 32.91], [-5.53, -12.92, 32.64], [-4.9, -11.4, 31.12], [-7.18, -11.39, 30.81], [-6.67, -12.92, 29.23], [-4.98, -11.39, 28.92], [-4.45, -12.91, 27.37], [-6.75, -12.91, 27.05], [-6.24, -11.39, 25.49], [-4.54, -12.91, 25.18], [-8.02, -12.92, 23.6], [-6.31, -11.39, 23.25], [-5.79, -12.9, 21.81], [-8.1, -0.62, 21.51], [-2.96, -9.87, 32.91], [-9.53, -11.4, 32.64], [-8.9, -9.87, 31.12], [-3.19, -9.87, 30.81], [-10.66, -11.39, 29.23], [-8.97, -9.87, 28.92], [-8.45, -11.39, 27.37], [-10.74, -11.39, 27.05], [-10.23, -9.87, 25.48], [-8.53, -11.38, 25.17], [-4.02, -11.37, 23.59], [-10.29, -9.87, 23.24], [-9.81, -11.41, 21.78], [-8.16, -12.89, 21.44], [-6.95, -8.35, 32.91], [-5.53, -9.87, 32.64], [-4.9, -8.35, 31.12], [-7.18, -8.35, 30.81], [-6.67, -9.87, 29.23], [-4.98, -8.35, 28.92], [-4.45, -9.87, 27.37], [-6.75, -9.87, 27.05], [-6.23, -8.34, 25.49], [-4.53, -9.87, 25.17], [-8.03, -9.87, 23.62], [-6.3, -8.35, 23.27], [-5.86, -9.86, 21.78], [-4.09, -11.44, 21.42]], "relaxed_positions_A": [[-5.99, -11.67, 7.42], [-6.0, -8.91, 7.41], [-4.0, -3.42, 8.75], [-4.0, -10.28, 9.1], [-6.0, -5.98, 9.45], [-6.0, -0.87, 9.45], [-4.0, -7.74, 10.64], [-4.0, -12.82, 10.64], [-5.99, -3.43, 10.95], [-6.0, -10.27, 11.29], [-7.99, -2.05, 12.64], [-7.99, -4.81, 12.64], [-3.99, -11.66, 14.74], [-3.99, -8.9, 14.74], [-6.58, -3.86, 15.62], [-5.96, -10.34, 16.43], [-9.05, -6.03, 15.82], [-0.81, -1.14, 16.03], [-6.18, -7.8, 17.79], [-5.2, -12.68, 18.22], [-8.83, -3.68, 17.43], [-7.84, -10.35, 18.76], [-7.46, -1.97, 19.3], [-7.27, -5.27, 19.33], [-9.99, -11.67, 7.42], [-9.99, -8.91, 7.41], [-7.99, -3.42, 8.75], [-7.99, -10.28, 9.1], [-2.0, -5.98, 9.45], [-2.01, -0.87, 9.45], [-8.0, -7.74, 10.64], [-7.99, -12.82, 10.64], [-2.0, -3.43, 10.95], [-9.99, -10.27, 11.29], [-3.99, -2.05, 12.64], [-3.99, -4.81, 12.64], [-7.99, -11.66, 14.74], [-7.99, -8.9, 14.74], [-3.12, -2.92, 15.95], [-10.0, -10.13, 16.49], [-4.68, -5.88, 16.54], [-5.8, -0.79, 16.18], [-10.04, -7.57, 17.9], [-10.31, -12.5, 18.1], [-5.22, -3.14, 17.97], [-3.83, -9.85, 19.05], [-3.7, -0.79, 19.21], [-3.04, -4.22, 19.38], [-2.94, -6.84, 32.96], [-9.51, -8.37, 32.7], [-8.88, -6.84, 31.17], [-3.17, -6.84, 30.87], [-2.65, -8.36, 29.28], [-8.95, -6.84, 28.97], [-8.43, -8.36, 27.42], [-2.73, -8.36, 27.1], [-2.21, -6.84, 25.56], [-8.49, -8.37, 25.24], [-3.99, -8.38, 23.65], [-2.25, -6.86, 23.38], [-9.74, -8.35, 21.86], [-8.01, -9.86, 21.5], [-6.93, -5.32, 32.96], [-5.52, -6.84, 32.7], [-4.88, -5.32, 31.17], [-7.16, -5.32, 30.87], [-6.65, -6.84, 29.28], [-4.96, -5.32, 28.97], [-4.43, -6.84, 27.42], [-6.73, -6.84, 27.1], [-6.2, -5.32, 25.55], [-4.5, -6.84, 25.24], [-7.98, -6.83, 23.66], [-6.26, -5.31, 23.34], [-5.7, -6.85, 21.91], [-4.06, -8.27, 21.5], [-2.94, -3.8, 32.96], [-9.51, -5.32, 32.7], [-8.88, -3.8, 31.17], [-3.17, -3.79, 30.87], [-2.65, -5.32, 29.28], [-8.95, -3.79, 28.97], [-8.43, -5.31, 27.42], [-2.73, -5.31, 27.1], [-2.2, -3.79, 25.55], [-8.48, -5.31, 25.24], [-3.99, -5.32, 23.7], [-2.24, -3.8, 23.36], [-1.75, -5.38, 21.94], [-8.1, -6.87, 21.52], [-6.93, -2.27, 32.96], [-5.52, -3.8, 32.7], [-4.88, -2.27, 31.17], [-7.16, -2.27, 30.87], [-6.65, -3.79, 29.28], [-4.96, -2.27, 28.97], [-4.43, -3.79, 27.42], [-6.73, -3.79, 27.1], [-6.2, -2.26, 25.54], [-4.49, -3.79, 25.24], [-7.97, -3.78, 23.67], [-6.24, -2.25, 23.34], [-5.75, -3.77, 21.92], [-4.0, -5.46, 21.58], [-2.94, -0.75, 32.96], [-1.52, -2.27, 32.7], [-0.89, -0.75, 31.17], [-3.17, -0.75, 30.87], [-2.65, -2.27, 29.28], [-0.97, -0.75, 28.97], [-8.43, -2.27, 27.42], [-2.73, -2.27, 27.1], [-2.21, -0.74, 25.55], [-8.48, -2.26, 25.24], [-3.98, -2.26, 23.66], [-2.28, -0.74, 23.35], [-1.78, -2.27, 21.91], [-8.01, -3.72, 21.52], [-10.93, -12.94, 32.96], [-5.52, -0.75, 32.7], [-8.88, -12.94, 31.17], [-11.16, -12.93, 30.87], [-6.65, -0.75, 29.28], [-8.95, -12.93, 28.97], [-4.43, -0.74, 27.42], [-6.73, -0.74, 27.1], [-10.2, -12.92, 25.56], [-4.49, -0.74, 25.23], [-8.0, -0.73, 23.69], [-10.26, -12.9, 23.37], [-5.8, -0.67, 21.91], [-3.97, -2.35, 21.5], [-6.93, -11.41, 32.96], [-5.52, -12.94, 32.7], [-4.88, -11.41, 31.17], [-7.16, -11.41, 30.87], [-6.65, -12.93, 29.28], [-4.96, -11.41, 28.97], [-4.43, -12.93, 27.42], [-6.73, -12.93, 27.1], [-6.21, -11.41, 25.54], [-4.5, -12.92, 25.24], [-7.99, -12.94, 23.65], [-6.28, -11.4, 23.33], [-5.76, -12.92, 21.89], [-8.05, -0.61, 21.58], [-2.94, -9.89, 32.96], [-9.51, -11.41, 32.7], [-8.88, -9.89, 31.17], [-3.17, -9.89, 30.87], [-10.64, -11.41, 29.28], [-8.95, -9.89, 28.97], [-8.43, -11.41, 27.42], [-10.72, -11.41, 27.1], [-10.2, -9.88, 25.54], [-8.49, -11.4, 25.23], [-4.0, -11.39, 23.64], [-10.26, -9.89, 23.33], [-9.79, -11.41, 21.86], [-8.13, -12.91, 21.5], [-6.93, -8.37, 32.96], [-5.52, -9.89, 32.7], [-4.88, -8.37, 31.17], [-7.16, -8.36, 30.87], [-6.65, -9.89, 29.28], [-4.96, -8.36, 28.97], [-4.43, -9.88, 27.42], [-6.73, -9.88, 27.1], [-6.21, -8.36, 25.54], [-4.5, -9.89, 25.22], [-8.0, -9.89, 23.67], [-6.27, -8.37, 23.34], [-5.88, -9.88, 21.86], [-4.04, -11.49, 21.46]], "largest_force_eV_per_A": 0.052}, "notes_on_the_results": {"warnings": ["HfTe₅ has few states at its Fermi level, which its faces, strain or doping can therefore move, and it's calculated without spin–orbit coupling. On this k-mesh its slab shows a gap of 0.11 eV, within which that level is unsure, and the standard errors allow half of it.", "The joined cell has rearranged, moving an atom of Te in HfTe₅ by 2.3 Å, and another search could end elsewhere.", "In the joined cell, through much of the slab of HfTe₅, some distances between neighbours have changed by about 0.6 Å beyond any strain, so it may no longer have the structure that is named."]}, "run_times": ["structure search with the learned potential PET-MAD and D3 (174 atoms): 308 s on 16 vCPUs (AMD EPYC).", "r²SCAN+rVV10 relaxation of a slab in our DFT code, 3 runs (48 to 174 atoms): 76 to 848 s each on 16 vCPUs (Intel Xeon).", "r²SCAN+rVV10 single point of a slab in our DFT code, 2 runs (126 to 174 atoms): 228 to 351 s each on 60 vCPUs (Intel Xeon).", "r²SCAN+rVV10 single point of a slab in our DFT code (48 atoms): 182 s on 16 vCPUs (Intel Xeon)."]}